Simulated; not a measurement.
{"material": "amorphous C₄₈Si₂₇H₁₅N₁₀ at 2.221 g/cm³", "nominal_atomic_percent": {"C": 48.0, "H": 15.0, "N": 10.0, "Si": 27.0}, "how_its_cells_were_made": "Learned potentials (NEPs) cooled 6 melts of about 112 atoms (starting temperature 3600 to 4000 K) at 7.9 to 35 K/ps, at the stated density. Of several coolings of each, the amorphous one of lowest energy was annealed by the learned potential PET-MAD. The amorphous ones were 6 from NEP89. VASP, in r²SCAN+rVV10 without spin, then relaxed each glass's atoms at 0 K. Springs hindered gas molecules from forming while it was hot. The density is an input. So fast a quench leaves far more dangling bonds than a real film has, and the composition may really crystallise or unmix.", "cell": "Number 3 of 6. One cell's values scatter about the glass's.", "atoms_in_the_cell": {"C": 55, "H": 17, "N": 11, "Si": 31}, "structure": {"method": "A learned potential's quench, last relaxed in r²SCAN+rVV10 by our DFT code.", "cubic_cell_side_angstrom": 10.837, "positions_angstrom": {"C": [[2.81, 1.01, 7.78], [10.82, 6.59, 3.9], [8.91, 2.18, 0.98], [3.0, 2.78, 3.93], [10.39, 7.93, 10.61], [1.17, 10.12, 10.62], [4.89, 10.74, 6.95], [0.65, 5.15, 9.76], [4.21, 6.36, 1.38], [10.02, 6.6, 0.43], [7.74, 2.55, 4.93], [10.47, 5.38, 10.69], [5.78, 9.96, 0.7], [9.74, 7.38, 3.48], [8.7, 10.55, 0.09], [5.41, 3.89, 8.02], [6.19, 7.5, 0.8], [7.0, 7.25, 6.79], [3.49, 7.15, 9.21], [7.62, 5.12, 10.73], [6.26, 0.94, 2.81], [6.95, 3.64, 4.73], [7.6, 7.86, 1.04], [9.73, 2.94, 9.25], [3.04, 6.81, 7.9], [5.59, 6.26, 0.96], [4.67, 0.61, 4.75], [1.83, 3.76, 7.72], [5.11, 1.37, 3.66], [3.55, 1.07, 5.48], [7.14, 10.49, 3.04], [6.34, 4.93, 0.74], [4.66, 3.45, 9.05], [4.35, 2.58, 3.4], [8.92, 1.12, 10.78], [1.49, 0.73, 7.64], [8.06, 5.15, 2.74], [7.25, 6.89, 5.28], [9.34, 8.02, 9.32], [2.64, 2.08, 5.09], [10.07, 10.12, 5.68], [0.21, 10.77, 2.18], [1.69, 5.21, 2.7], [6.83, 4.31, 2.12], [0.45, 6.5, 6.91], [1.21, 6.42, 3.13], [9.77, 0.33, 8.54], [5.27, 8.63, 0.35], [9.28, 8.88, 6.23], [6.71, 9.98, 5.48], [7.38, 9.75, 4.19], [5.51, 10.63, 5.66], [3.74, 0.61, 6.81], [9.15, 1.54, 9.34], [0.94, 8.92, 8.07]], "H": [[6.36, 4.4, 8.18], [8.96, 4.51, 2.71], [3.82, 6.26, 7.36], [0.13, 9.78, 5.16], [9.45, 10.62, 4.92], [5.96, 7.08, 7.07], [5.16, 8.5, 10.09], [6.32, 7.05, 4.71], [7.36, 1.55, 4.8], [9.4, 3.44, 8.33], [8.1, 1.63, 8.99], [7.61, 6.62, 7.45], [5.28, 10.34, 7.88], [5.11, 3.76, 6.98], [4.85, 5.21, 4.01], [4.46, 6.76, 9.51], [0.01, 10.4, 3.19]], "N": [[3.58, 3.64, 0.86], [1.92, 2.38, 9.99], [1.13, 2.6, 1.68], [10.49, 2.77, 3.58], [9.38, 4.67, 5.42], [5.85, 2.12, 0.52], [3.29, 0.8, 1.18], [2.6, 8.9, 2.07], [2.77, 7.74, 10.17], [2.29, 8.29, 5.13], [10.59, 2.24, 6.22]], "Si": [[5.14, 3.59, 0.01], [1.31, 3.1, 6.09], [8.84, 6.71, 1.94], [0.71, 3.38, 9.25], [0.06, 5.46, 5.46], [9.55, 2.97, 5.06], [8.3, 6.79, 10.41], [1.29, 3.46, 3.19], [2.49, 2.31, 0.73], [9.09, 3.97, 10.73], [3.6, 7.99, 0.93], [1.86, 7.85, 6.74], [10.5, 1.81, 2.12], [1.99, 10.46, 1.41], [3.01, 2.63, 8.68], [3.09, 5.08, 1.57], [8.6, 9.78, 9.08], [1.47, 5.56, 8.17], [1.21, 8.43, 9.83], [8.5, 8.17, 4.64], [7.45, 9.75, 1.31], [0.7, 10.7, 8.99], [7.92, 5.24, 4.66], [5.09, 0.67, 1.18], [10.25, 7.93, 7.59], [5.55, 3.98, 3.53], [10.38, 9.75, 0.67], [10.62, 0.64, 6.84], [2.15, 8.0, 3.53], [7.54, 9.1, 6.97], [7.1, 2.37, 1.74]]}}, "density": {"method": "It's an input.", "g_per_cm3": 2.22}, "pressure": {"method": "The static pressure at that density, in r²SCAN+rVV10 by our DFT code.", "known_error": "It was within 1.5 GPa of VASP's in 19 films. It depends on the quench, and isn't a prediction of a deposited film's stress.", "gpa": -2.5}, "thermal_conductivity": {"method": "Calculated by the harmonic theory of Allen and Feldman, in r²SCAN+rVV10 without spin, by our plane-wave PAW DFT code. That relaxed the cell's atoms again at its volume, to 0.003 eV/Å, and found its force constants by perturbation theory, at 500 eV and the k-point (¼, ¼, ¼). They were interpolated to 4×4×4 wavevectors. The long-ranged forces of the Born charges are left out in this cell, where the filled and empty levels at that k-point, which may be a defect's, lie within 0.5 eV, and the levels there are smeared by 0.05 eV. A mode's diffusivity sums its couplings to the others by the heat flux, and we gave that sum's delta function a Gaussian's standard deviation of 1.9 meV, which is four spacings of the lower half of the modes. The modes have Bose–Einstein statistics, and the structure is frozen at every temperature. Anharmonicity, the long free paths of sound waves, any electrons' heat and a film's interfaces are left out.", "known_error": "It failed its check, and can read far too low. For 17 films of silicon nitride, silicon and carbon at room temperature, it gave a median 0.7 of the measured value, and 0.4 to 1.0 for eight in ten. It told them apart no better than one constant does. Hydrogenated silicon came out at a third of the measured value, and a bulk diamond-like carbon at under a tenth. Three carbon films read 0.8 to 1.5 at room temperature, and 0.4 to 0.9 at 100 K.", "cautions": ["Some of these results are doubtful; see the notes after them."], "at_300_k_w_per_m_k": 0.88, "along_x_y_and_z_at_300_k_w_per_m_k": [0.865, 0.982, 0.793], "by_temperature_w_per_m_k": {"100 K": 0.367, "150 K": 0.564, "200 K": 0.707, "250 K": 0.808, "300 K": 0.88, "400 K": 0.97, "500 K": 1.02, "600 K": 1.05}, "notes_on_the_results": {"cautions": ["In this cell, halving or doubling the Gaussian changes the value at 100 K by 12%."]}}, "run_times": ["r²SCAN+rVV10 relaxation, perturbation theory and Allen–Feldman sums in our DFT code (114 atoms): 593 s on 16 vCPUs (AMD EPYC)."]}